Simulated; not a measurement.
{"formula": "Ca2NiMnO6", "space_group": "P312", "property": "piezoelectric response", "method": {"name": "r²SCAN+U (U = 2.4 eV on Ni and 1.7 eV on Mn), from the Berry phases and stresses of strained cells, the Born charges and the vibrations at Γ, at 0 K, with those charges from Berry phases, and with the electronic permittivity in HSE06, in its magnetic order", "program": "dft", "known_error": "In our tests of r²SCAN on three crystals like wurtzite, d₃₃ was 2 to 20% from the measured one, and a soft crystal's coefficients, or those whose electrons' and atoms' parts largely cancel, can be much further off; none of those tests was on a magnet."}, "notes": ["Perturbation theory here doesn't take r²SCAN with spin, so the electronic permittivity, on which k² and g rest in part, is HSE06's. In our tests HSE06's electronic permittivity was 5% below the measured one in MnO, and 7 to 25% below PBEsol+U's in four oxides.", "The coefficients are the independent ones of one domain, in Voigt's notation, with x along a and y in the plane of a and b. e is for a held strain, and d for a free crystal. Both change sign in the inverted crystal.", "The remaining notes are on the crystal's structure and ground state.", "In our tests on oxides, the gap in r²SCAN with a U missed measured ones by 0.5 eV on average, and was about as often too wide as too narrow.", "r²SCAN+U can choose the wrong magnetic order, or give one to a crystal that really has none."], "caution": "The crystal's structure or ground state is in some doubt; see the notes after the results.", "structure": {"cell": {"a": 5.423, "c": 4.88}, "sites": [["Ca", "1a", 0, 0, 0], ["Ca", "1d", "1/3", "2/3", 0.5], ["Ni", "1e", "2/3", "1/3", 0], ["Mn", "1f", "2/3", "1/3", 0.5], ["O", "6l", 0.4012, 0.0679, 0.2479]], "relaxed_in": "r²SCAN+U (U = 2.4 eV on Ni and 1.7 eV on Mn)", "starting_structure": "a calculated one from the Alexandria database"}, "values": {"largest_longitudinal_e_C_per_m2": 0.01, "largest_longitudinal_d_pC_per_N": 0.1, "largest_shear_d_pC_per_N": 3.8, "size_of_hydrostatic_d_pC_per_N": 0.0, "largest_longitudinal_g_mV_m_per_N": 1.8, "largest_thickness_coupling_k2_percent": 0.0, "largest_shear_thickness_coupling_k2_percent": 0.3, "largest_clamped_film_e31f_C_per_m2": 0.22, "largest_harvesting_figure_GPa": 0.69, "e_C_per_m2": {"e14": 0.22, "e22": -0.01}, "d_pC_per_N": {"d14": 3.8, "d22": -0.1}, "elastic_constants_GPa": {"C11": 173, "C12": 86.2, "C13": 62.1, "C33": 323, "C44": 56.3, "C15": 1.0}}, "ground_state": {"method": "r²SCAN+U", "program": "dft", "energy_above_hull_meV_per_atom": 23, "magnetic_order": "ferromagnetic", "kind_of_order_is_decided_in_this_method": false}, "notes_on_the_results": {"notes": ["The longitudinal e is largest in size along the lattice's [1 −1 0], at −0.01 C/m². Of that, −0.01 comes from the electrons with the atoms held, and 0.00 from the atoms' shifts.", "A plate's most nearly longitudinal thickness vibration has a coupling k² of under 0.1%, however the plate is cut. A shear thickness vibration's k² is up to 0.3%, with the normal along (x, y, z) = (0.79, 0.00, 0.61). Its motion is along (x, y, z) = (0.00, 1.00, 0.00), with an e of 0.11 C/m² in size and a stiffness at zero field of 47.3 GPa. The static permittivity along that normal is 10.9.", "In a film that its substrate holds in the plane, the transverse coefficient e₃₁,f, which is the charge on its faces for a stretch in the plane, is up to 0.22 C/m² in size, with the film's normal along the lattice's [1 −1 0]. With that normal, e₃₁,f is +0.22 C/m² for a stretch along (x, y, z) = (0.36, 0.62, 0.70), against −0.21 for one across that. Of the +0.22, +0.10 comes from the electrons with the atoms held, and +0.12 from the atoms' shifts, to which the vibration at 251 cm⁻¹ (69% Ca, 15% Ni and 15% O, by kinetic energy) gives +0.39. The harvesting figure e₃₁,f²/ε is up to 0.69 GPa, with the normal along the lattice's [1 −1 0], where the film's relative permittivity is 8.2.", "In size, the largest longitudinal d is 0.1 pC/N, along the lattice's [1 −1 0]. The largest voltage coefficient g of a plate with electrodes on its faces, which is d over the free crystal's permittivity, both along its normal, is 1.8 mV m/N, along the lattice's [1 −1 0]. The largest shear coefficient of any cut is 3.8 pC/N in size, with the field along a, and the shear in the plane normal to the field. The crystal isn't polar, so an equal pressure on all sides gives no polarisation.", "For comparison, the crystal was relaxed again and calculated wholly in PBEsol, with a U of 3.9 eV on Mn and 6.2 eV on Ni. Its volume there is 0.8% smaller. Its gap on the k-mesh is then 1.43 eV. That gives a largest longitudinal e of 0.01 C/m² and d of 0.1 pC/N. That relaxation, and any run in PBEsol with phonons or Berry phases, count in this record's times, but not in its values.", "The remaining notes are on the crystal's structure and ground state.", "The magnetic order is undecided, since the lowest states are too close to rank with confidence.", "The gap depends on the order: in r²SCAN+U and on the same k-points, another state, with opposed spins and no net moment, has a gap that is 0.05 eV wider."]}, "run_times": {"this_property": ["r²SCAN+U finite-difference Γ-point phonons with their ground state (10 atoms, 150 k-points, spin-polarised): 77 s on 16 vCPUs (AMD EPYC).", "r²SCAN+U single point with Berry-phase polarisation, 6 runs (10 atoms, spin-polarised): from 16 s (6×6×6 k-mesh) to 27 s (5×5×5 k-mesh) on 4 vCPUs (AMD EPYC), summing to 2.2 min.", "r²SCAN+U single point with Berry-phase polarisation, 10 runs (10 atoms, 6×6×6 k-mesh, spin-polarised): 13 to 20 s each on 16 vCPUs (AMD EPYC), summing to 2.8 min.", "HSE06 single point (10 atoms, 4×4×4 k-mesh, spin-polarised): 31 s on 16 vCPUs (AMD EPYC).", "HSE06 DFPT permittivity and Born charges with their ground state (10 atoms, 4×4×4 k-mesh, further k-points of its own for the field's response, spin-polarised): 3.8 min on 16 vCPUs (AMD EPYC).", "PBEsol+U single point, 2 runs (10 atoms, spin-polarised): 10 s (96 k-points) and 20 s (392 k-points) on 4 vCPUs (AMD EPYC).", "PBEsol+U relaxation (10 atoms, 96 k-points, spin-polarised, 5 steps): 15 s on 4 vCPUs (AMD EPYC).", "PBEsol+U single point with band energies, 3 runs (10 atoms, 392 k-points, spin-polarised): from 15 s (bands at 12 k-points) to 33 s (bands at 83 k-points) on 4 vCPUs (AMD EPYC), summing to 66 s.", "PBEsol+U DFPT Γ-point phonons, permittivity and Born charges with their ground state (10 atoms, 150 k-points, further k-points of its own for the field's response, spin-polarised): 49 s on 16 vCPUs (AMD EPYC).", "PBEsol+U single point with Berry-phase polarisation, 5 runs (10 atoms, 252 k-points, spin-polarised): 14 to 19 s each on 4 vCPUs (AMD EPYC), summing to 87 s.", "Together these used 2.8 vCPU-hours."]}}